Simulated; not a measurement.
{"formula": "HgSO4", "space_group": "Pmn2_1", "property": "band gap under pressure", "method": {"name": "r²SCAN, from cells of slightly less and more volume with the shape and atoms relaxed, at 0 K", "program": "dft", "known_error": "In our tests of r²SCAN on nine mostly stiff crystals without moments, the gap's dE/d ln V was on average 1.0 eV from the measured one and its dE/dP 7 meV per GPa, though a soft crystal's error per GPa can be many times that."}, "notes": ["The slopes leave out spin–orbit coupling, which can change them.", "The remaining notes are on the crystal's structure and ground state.", "The gap in r²SCAN is typically 20 to 30% too narrow, by our tests."], "values": {"gap_slope_with_pressure_meV_per_GPa": 41.1, "gap_slope_with_log_volume_eV": -2.7, "least_direct_gap_slope_with_log_volume_eV": -4.65, "hydrostatic_bulk_modulus_GPa": 65.8}, "structure": {"cell": {"a": 6.627, "b": 4.797, "c": 4.849}, "sites": [["Hg", "2a", 0, 0.1758, 0], ["S", "2a", 0, 0.6768, 0.4889], ["O", "2a", 0, 0.3734, 0.4345], ["O", "2a", 0, 0.7145, 0.7909], ["O", "4b", 0.1775, 0.8139, 0.3566]], "relaxed_in": "r²SCAN", "starting_structure": "a measured one from the Crystallography Open Database"}, "ground_state": {"method": "r²SCAN", "program": "dft", "energy_above_hull_meV_per_atom": 0, "band_gap_eV": 1.99, "band_gap_with_spin_orbit_eV": 1.93, "magnetic_order": "none"}, "notes_on_the_results": {"notes": ["With 2% less and more volume (steps of 0.02 in ln V), and the shape and atoms relaxed, the pressure changes by +1.42 and −1.21 GPa, which is a bulk modulus of 65.8 GPa. Each 1% of volume changes a by 0.02%, b by 0.53% and c by 0.45%.", "The r²SCAN gap changes by +55 meV when squeezed and by −53 meV when stretched, so dE/d ln V is −2.70 eV and dE/dP is 41.1 meV per GPa.", "The least direct gap changes by +93 meV when squeezed and by −93 meV when stretched, so its dE/d ln V is −4.65 eV and its dE/dP is 70.6 meV per GPa."]}, "run_times": {"this_property": ["r²SCAN relaxation in a fixed cell, 8 runs (12 atoms, 240 k-points): from 10 s (1 step) to 24 s (7 steps) on 16 vCPUs (AMD EPYC), summing to 2.2 min.", "r²SCAN single point with band energies, 3 runs (12 atoms, 72 k-points): from 14 s (bands at 53 k-points) to 25 s (bands at 55 k-points) on 4 vCPUs, summing to 54 s.", "Together these used 39 vCPU-minutes."]}}